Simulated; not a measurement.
{"film": "amorphous In–Ga–Zn oxide (In:Ga:Zn = 2:1:1)", "defect": "one added O", "series": "Added O atoms in amorphous In–Ga–Zn oxide (In:Ga:Zn = 2:1:1), from site to site", "method": "Plane-wave PAW DFT in our DFT code, at the one k-point (¼, ¼, ¼) and at the film's own fixed lattice. r²SCAN found the structures, with the middle of a smooth cutoff at 330 eV in the searches and then at 540 eV. HSE06, DD-PBE0 and HISS are single points at those structures, at 510 eV. DD-PBE0 has 1/ε∞ = 0.267 of exact exchange, by the film's calculated ε∞, and HISS is a double range-separated hybrid. An even number of electrons was relaxed without spin, and then tested for a lower magnetic state in r²SCAN, but in the hybrids only at a peroxide's saddles with a narrow gap. \"HSE06, relaxed\" is no single point, but has each structure converged again in HSE06. At each charge DFT relaxed starting structures about the site. Where a first round of those gave a form of the wanted sort, with an even number of electrons, a learned potential proposed more. The lowest form of that sort was taken, which needn't be the lowest in the cell. Where hops were searched, it then settled, step by step, into any lower minimum that it reaches with its charge kept, either over less than 0.2 eV or, if that minimum is no hop away, by a way no higher than its lowest hop. The film wasn't annealed about it. At −2 the added O is an oxide ion like the rest, and is taken to be the one that is left over when all O are matched to the perfect film's sites by the least movement. At 0 two O are bonded, as a peroxide. The first starts lay within about 3.5 Å of the chosen O, and were followed wherever they relaxed to. The charge −1, which has one hole within 4.2 Å of the added O, was searched from their forms. A single hole counts as trapped if two atoms have at least 0.45 of its spin in r²SCAN, by Hirshfeld's moments. r²SCAN tends to spread a hole, and to distort the film too little about it. It may find none where a hybrid would, and the hybrids' single points may bind one too weakly. That, or a missed form, would make the correlation energy U too low. So a hole was also relaxed in HSE06 directly, with the metals pushed back from one O near the defect, and the spin set there. It began from r²SCAN's lowest minimum, or from the form with no hole, and r²SCAN's starts may include its result. In \"HSE06, relaxed\", levels and comparisons between sites take the lower of the two forms, unless that hole went over 4.2 Å away. Where it's over 0.1 eV the lower, those comparisons leave out the other methods' values that involve this charge, as a film's means always do. They leave out those values in every method where HSE06's hole didn't stay at the defect, and r²SCAN's lies over 0.2 eV above one that spread or went elsewhere. A formation energy has the Fermi level at the same method's conduction edge, counts O from ½O₂ at rest, and has Kumagai and Oba's correction for a charge's images. A level (q/q′) is the Fermi level at which those charges' lowest forms tie. Unless they say otherwise, levels are counted from the same method's conduction edge in the perfect cell, with its atoms at rest, so a positive one is in the band. The valence edge is that cell's highest filled level, and a level under it means that the holes would rather be in the band. Two charges' forms may lie at different places, and what is calculated from both then includes the energy of that move. The edges are from a 2×2×2 mesh through Γ. Electrons that spread over more than a quarter of the atoms are the band's, and give no value. Atoms' charges and spins, lengths and harmonic wavenumbers are r²SCAN's, the last with all but the defect's own atoms held. A free energy adds the ideal gases, those atoms' modes and an O₂'s spin states, less the chosen O's three modes for each O of the film that those atoms include or replace, and no other change in the film's vibrations or edges. To see whether the glass itself had relaxed, each of r²SCAN's forms was undone and relaxed, which can miss a gain. A form one hop away wasn't, and may include one. It's the end of a hop that was recorded, and others may end lower. In, Ga and Zn count as bonded to O, F or N within 2.65, 2.35 and 2.5 Å, and to Cl within 0.35 more. Two anions are bonded within 2.1 Å, or 2.3 with Cl. A metal's count of O leaves out an added O₂. Its bond to O is broken or made if it passes that length by 0.15 Å on both sides. Coordinates are in Å from the middle of the defect's anions, or from the O that has most of a lone hole, as are a form's distances to the chosen site and to other forms. The film's change leaves out any atom that is added or taken out, with its bonds.", "film's_making": "The film is modelled by 8 cubic, periodic and stoichiometric cells of 171 atoms, with no surface and no hydrogen of their own. A learned potential cooled each from a melt, at 10 K/ps from 1,900 to 700 K, at no pressure. r²SCAN relaxed the cells to zero pressure, though a cube keeps a shear stress of about 1 GPa, and aged them: it put a vacancy (neutral, and +2) or a proton at each O, or a hydride beside each metal atom, relaxed, undid that and relaxed again, and kept any form that was over 0.04 eV lower with no O–O or metal–metal bond. A wider search can still find lower ones. A sputtered or ALD film isn't made so, and its structure may differ.", "known_errors": "At 30 sites of ten such defects in three compositions, r²SCAN's search was repeated with up to twice the starts and other random shakes. Of their 55 forms, 51 kept their energy within 0.05 eV. The other four differed by 0.3 to 0.5 eV (20 to 35% of r²SCAN's mean gap), two each way, so a search can miss a lower form. In cells four times as large, relaxed again in r²SCAN at the lower cutoff and with no new search, 55 formation energies moved by 0.13 eV, and 39 levels by 0.12 (root mean squares; both about 9% of that gap). Those of charged added O, of two holes and of two trapped electrons moved by up to 0.5. At the same structures, 16 r²SCAN levels differed in VASP by 0.04 eV, and 47 formation energies by 0.08 (root mean squares; 3 and 6% of that gap). From each method's conduction edge, 27 two-electron levels of added O, and of N, F or Cl in an O's place, lay on average 0.60 eV higher in r²SCAN than in the RPA with G₀W₀'s edge, and 0.42 higher in HSE06 (20 and 14% of G₀W₀'s gap). DD-PBE0's and HISS's differed from the RPA's by 2 and 4% of it (root mean squares).", "lab_check": "No energy or level of this defect in an amorphous film was compared with a measurement, so those and their trends with composition are unchecked. We found no sound measured energy of a peroxide of In, Ga or Zn. In crystals, the enthalpies of making Li₂O₂, SrO₂ and BaO₂ from their metals' oxides and O₂ were compared with measured ones, at 298 K and with r²SCAN's harmonic modes. HSE06's were too high by 0.29 eV for each added O (a root mean square; 49% of their size), which misses our bar of 0.2 eV, DD-PBE0's by 49%, HISS's by 41% and r²SCAN's by 27%. HSE06's changes between metals were off by 17% of the measured changes, within our bar of 50%. HSE06's gap of amorphous InGaZnO₄ is 21% under measured ones, and DD-PBE0's and HISS's are 8 to 9% over.", "cell": {"atoms": "In36 Ga18 Zn18 O99", "side_Å": 13.19, "film's_density_g/cm³": 6.1}, "site": "cell 5, site 77, an O that was chosen at random, apart from its cell's others", "cell's_gap_eV": {"r²SCAN": 1.26, "HSE06": 2.34, "DD-PBE0": 3.2, "HISS": 3.25, "HSE06, relaxed": 2.39}, "calculated_static_permittivity_in_the_correction": 13.8, "charges": [{"charge": "0", "starting_structures": "54", "it_is": "a peroxide ion", "bonds": ["O–O at 1.476 Å"], "its_anions": [{"atom": "O", "its_metals_(and_how_many_O_each_has)": "In at 2.25 Å (6 O), In at 2.38 Å (6 O), In at 2.43 Å (6 O)", "Bader_charge_e": -0.73}, {"atom": "O", "its_metals_(and_how_many_O_each_has)": "In at 2.27 Å (6 O), Ga at 2.34 Å (5 O), In at 2.47 Å (6 O)", "Bader_charge_e": -0.72}], "from_the_chosen_site_Å": 3.84, "film's_change": {"furthest_move": "O by 0.75 Å", "move_over_0.5_Å": "2 O and 1 In", "bonds_broken": "1 In–O", "bonds_made": "3 In–O and 1 Ga–O"}, "atoms_within_3.5_Å_xyz": "O 0.43 -0.44 0.41; O -0.43 0.44 -0.41; In 1.02 1.54 -1.76; O -0.26 -2.03 -1.55; In 0.25 0.14 2.58; In 1.88 -1.69 -1.00; Ga -1.40 -0.62 -2.26; In -0.69 -2.59 0.54; In -2.73 0.53 0.48; O 2.41 1.66 -0.08; O -0.50 -1.80 2.60; O -0.47 0.84 -3.07; O -2.64 -1.71 0.73; O -2.04 0.45 2.46; O 0.23 2.21 2.37; O -2.94 0.13 -1.52; O 2.21 -0.19 -2.48; O 2.24 -0.74 2.49", "its_own_atoms'_wavenumbers_cm⁻¹": [889, 441, 354, 298, 262, 242], "formation_energy_eV": {"r²SCAN": 0.39, "HSE06": 0.75, "DD-PBE0": 0.76, "HISS": 0.88, "HSE06, relaxed": 0.73}, "to_add_for_a_free_energy_eV": {"against": "0.2 bar of O₂"}}, {"charge": "−1", "starting_structures": "9, of which 7 trapped their charge on other atoms", "its_anions": [{"atom": "O", "its_metals_(and_how_many_O_each_has)": "Zn at 1.97 Å (4 O), In at 2.13 Å (6 O), In at 2.19 Å (5 O)", "Bader_charge_e": -1.05, "spin": 0.41}], "atoms_with_at_least_0.1_of_the_hole's_spin": [{"atom": "O", "its_metals_(and_how_many_O_each_has)": "In at 2.07 Å (5 O), In at 2.08 Å (5 O)", "Bader_charge_e": -0.99, "spin": 0.51, "is_the_defect's_own_atom": false}, {"atom": "O", "its_metals_(and_how_many_O_each_has)": "Zn at 1.97 Å (4 O), In at 2.13 Å (6 O), In at 2.19 Å (5 O)", "Bader_charge_e": -1.05, "spin": 0.41, "from_the_first_Å": 2.16, "is_the_defect's_own_atom": true}], "from_the_chosen_site_Å": 4.71, "film's_change": {"furthest_move": "O by 0.97 Å", "move_over_0.5_Å": "3 O", "bonds_broken": "2 In–O", "bonds_made": "3 In–O and 1 Zn–O"}, "atoms_within_3.5_Å_xyz": "O 0.00 0.00 0.00; Zn 0.69 -0.39 1.80; In -1.67 1.06 -0.78; O 1.59 1.45 0.19; In 0.58 -1.30 -1.67; O -1.46 -0.78 -2.07; O -0.41 -2.09 2.17; O -0.11 1.25 2.77; In 0.47 2.70 1.41; O 1.57 -2.64 -0.40; O -1.71 2.54 0.90; O 1.51 0.35 -2.86; O -0.82 2.37 -2.23; O -3.46 0.08 -0.30; O 2.27 -1.41 2.24; In 2.69 1.58 -1.57", "formation_energy_eV": {"r²SCAN": 0.02, "HSE06": 0.23, "DD-PBE0": -0.14, "HISS": -0.14, "HSE06, relaxed": 0.19}, "of_which_the_images'_correction_in_r²SCAN_eV": 0.09, "the_hole_as_it_relaxed_in_HSE06_directly,_with_that_method's_lengths_and_spins": {"its_anions": [{"atom": "O", "its_metals_(and_how_many_O_each_has)": "Zn at 1.98 Å (4 O), In at 2.12 Å (6 O), In at 2.19 Å (5 O)", "spin": 0.41}], "atoms_with_at_least_0.1_of_the_hole's_spin": [{"atom": "O", "its_metals_(and_how_many_O_each_has)": "In at 2.06 Å (5 O), In at 2.07 Å (5 O)", "spin": 0.53, "is_the_defect's_own_atom": false}, {"atom": "O", "its_metals_(and_how_many_O_each_has)": "Zn at 1.98 Å (4 O), In at 2.12 Å (6 O), In at 2.19 Å (5 O)", "spin": 0.41, "from_the_first_Å": 2.12, "is_the_defect's_own_atom": true}], "from_the_chosen_site_Å": 4.68, "from_the_other_charges'_forms_Å": {"0": 5.3, "−2": 3.4}, "film's_change": {"furthest_move": "O by 0.95 Å", "move_over_0.5_Å": "4 O", "bonds_broken": "2 In–O and 1 Zn–O", "bonds_made": "3 In–O and 1 Zn–O"}, "formation_energy_eV": {"HSE06, relaxed": 0.19}}}, {"charge": "−2", "starting_structures": "39", "it_is": "an oxide ion", "its_anions": [{"atom": "O", "its_metals_(and_how_many_O_each_has)": "Zn at 1.95 Å (5 O), In at 2.05 Å (5 O), In at 2.14 Å (6 O), In at 2.47 Å (6 O)", "Bader_charge_e": -1.27}], "from_the_chosen_site_Å": 2.44, "film's_change": {"furthest_move": "O by 1.19 Å", "move_over_0.5_Å": "5 O and 3 In", "bonds_broken": "3 In–O", "bonds_made": "3 In–O and 1 Zn–O"}, "atoms_within_3.5_Å_xyz": "O 0.00 0.00 0.00; Zn 0.07 1.95 -0.14; In 0.09 -0.47 -2.00; In -1.90 0.21 0.97; In 2.39 -0.56 0.27; O -0.51 1.32 2.17; O 1.08 1.49 -1.97; O 1.62 -1.71 -1.37; O -1.99 1.99 -0.20; O 1.56 -1.29 2.04; O -2.38 -1.79 -0.19; Zn 0.84 0.18 2.93; O 2.85 1.08 1.67", "its_own_atoms'_wavenumbers_cm⁻¹": [609, 441, 348], "formation_energy_eV": {"r²SCAN": -0.7, "HSE06": -0.77, "DD-PBE0": -1.52, "HISS": -1.63, "HSE06, relaxed": -0.82}, "of_which_the_images'_correction_in_r²SCAN_eV": 0.28, "to_add_for_a_free_energy_eV": {"against": "0.2 bar of O₂"}}], "between_the_charges'_forms_in_r²SCAN_Å": {"0 and −1": 5.4, "0 and −2": 5.3, "−1 and −2": 3.4}, "levels_from_the_conduction_edge_eV": {"(0/−2)": {"r²SCAN": -0.55, "HSE06": -0.76, "DD-PBE0": -1.14, "HISS": -1.26, "HSE06, relaxed": -0.78}, "(0/−1)": {"r²SCAN": -0.38, "HSE06": -0.52, "DD-PBE0": -0.9, "HISS": -1.03, "HSE06, relaxed": -0.54}, "(−1/−2)": {"r²SCAN": -0.72, "HSE06": -0.99, "DD-PBE0": -1.38, "HISS": -1.49, "HSE06, relaxed": -1.01}}, "those_levels_over_the_valence_edge_eV": {"(0/−2)": {"r²SCAN": 0.71, "HSE06": 1.59, "DD-PBE0": 2.06, "HISS": 1.99, "HSE06, relaxed": 1.62}, "(0/−1)": {"r²SCAN": 0.88, "HSE06": 1.83, "DD-PBE0": 2.3, "HISS": 2.22, "HSE06, relaxed": 1.85}, "(−1/−2)": {"r²SCAN": 0.54, "HSE06": 1.35, "DD-PBE0": 1.83, "HISS": 1.76, "HSE06, relaxed": 1.38}}, "correlation_energy_U,_the_second_electron's_level_less_the_first's_eV": {"r²SCAN": -0.34, "HSE06": -0.48, "DD-PBE0": -0.48, "HISS": -0.46, "HSE06, relaxed": -0.47}, "stablest_of_these_charges_at_the_conduction_edge,_before_any_hop": {"r²SCAN": "−2", "HSE06": "−2", "DD-PBE0": "−2", "HISS": "−2", "HSE06, relaxed": "−2"}, "those_methods_agree_on_it": true, "repeats": [{"method": "Exact exchange with RPA correlation in our DFT code, on r²SCAN's orbitals, with a screening cutoff of 200 eV and at the same k-point and structures. The program warns of so coarse a mesh, but in one InGaZnO₄ cell a 2×2×2 one moved a level and two barriers of vacancies or H by under 0.01 eV (about 1% of a barrier). The gap and the edge are G₀W₀'s, on r²SCAN, with a 2×2×2 mesh and a screening cutoff of 100 eV, and the images' correction is r²SCAN's.", "cell's_gap_eV": 2.74, "level_(0/−2)_from_the_conduction_edge_eV": -1.17}], "notes": ["At charge −1, the film doesn't go back once the defect is undone, but in r²SCAN stays 0.15 eV over where it began.", "At charge −2, the film doesn't go back once the defect is undone, but in r²SCAN stays 0.15 eV over where it began."], "note_on_the_runs": "A run of rough relaxations has up to four, with the time of all and the steps of the longest.", "run_times": ["rough r²SCAN relaxations of a search, in our DFT code, 38 runs (171 to 172 atoms): 175 to 2,698 s each on 4 vCPUs (AMD EPYC, Intel Xeon).", "relaxations with a learned potential, and not DFT, 2 runs (172 atoms): 8 to 9 s each on one shared H100.", "r²SCAN relaxation and single point, in our DFT code, 7 runs (171 to 172 atoms): 181 to 1,468 s each on 8 vCPUs (AMD EPYC, Intel Xeon).", "single points in HSE06, DD-PBE0, HISS, with the search for lower states, in our DFT code, 4 runs (171 to 172 atoms): 45 to 163 s each on one H100.", "HSE06 relaxation and single point, in our DFT code, 4 runs (172 atoms): 23 to 71 s each on one H100.", "r²SCAN force constants by finite differences, in our DFT code, 3 runs (171 to 172 atoms): 364 to 1,809 s each on 8 vCPUs (AMD EPYC, Intel Xeon).", "rough r²SCAN relaxations of a search, in our DFT code, 2 runs (171 to 172 atoms): 49 to 221 s each on 8 vCPUs (AMD EPYC, Intel Xeon).", "single points in HSE06, DD-PBE0, HISS, with the search for lower states, in our DFT code (172 atoms): 3,741 s on 16 vCPUs (AMD EPYC).", "HSE06 relaxation and single point, in our DFT code (172 atoms): 1,273 s on 16 vCPUs (AMD EPYC).", "the molecule O₂ in each method, in our DFT code (2 atoms): 291 s on 8 vCPUs (AMD EPYC).", "single point with r²SCAN, then GW, in our DFT code (171 atoms): 48 s on one H100.", "single point with r²SCAN, then the RPA, in our DFT code, 2 runs (172 atoms): 311 to 320 s each on one H100.", "HSE06 relaxation and single point, in our DFT code (171 atoms): 23 s on one H200.", "single points in r²SCAN, HSE06, DD-PBE0, HISS, with the search for lower states, in our DFT code (171 atoms): 144 s on one H200.", "single points in HSE06, with the search for lower states, in our DFT code (171 atoms): 37 s on one H200."]}